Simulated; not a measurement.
{"fragment": "CHOH", "formula": "CH2O", "covered_by": "CH2CHCH2*, 3 in the cell, or 2.9 a nm²", "face": "Ru(0001)", "about": "Part of a network of reactions for the thermal atomic layer deposition of Ru on itself. The slab was cut from the crystal at rev-vdW-DF2's lattice (a = 2.711, c = 4.276 Å), and is 6.4 Å thick, with its lowest 50% of atoms held. In rev-vdW-DF2's tests of this slab with Cl, CO and an adatom, a finer k-mesh than the energies' moved an energy of adsorption by up to 0.01 eV (0.5%), a wider cell (where the site was the same) by 0.01 eV (0.6%), and more held layers by 0.07 eV (3.3%), where the percentages are of those energies' mean size.", "method": "Plane-wave PAW DFT in our DFT code. rev-vdW-DF2 made the structures and vibrations, from starts that learned potentials proposed, and r²SCAN+rVV10, optB88-vdW and RPBE are single points on those structures. optB88-vdW is close kin to rev-vdW-DF2, so their agreement shows little. RPBE has no dispersion, so it binds large fragments too weakly, to the slab and to each other. A star marks what is adsorbed. Energies are electronic, with no zero-point energy unless they say so. PET-MAD ran with D3 dispersion. The slab is Ru64, with its lowest 32 atoms held, in a cell of 1.02 nm² by 22.5 Å, with a dipole correction. Its k-mesh is 2×2 shifted for structures and 3×3 shifted for energies, which are extrapolated from a Gaussian smearing of 0.2 eV. Each energy had a search for lower electronic states. rev-vdW-DF2's also tested for a magnet, and the other methods have spin only where it found one. In a bond or a structure the slab's atoms are marked (s) and the layer's (l), and z is from the slab's highest atom under the layer alone. Atoms count as bonded within 1.22 times the sum of their covalent radii plus 0.1 Å, and hollows of different stacking aren't told apart. Wavenumbers are with the slab held still, so by the reduced mass the stretch of a bond to one of its atoms is too low, by up to about half where that atom is much the lighter. The layer is held still too, so the stretch of a heavy atom's bond to one of its light atoms can be several times too low. The layer's copies are spectators, and whatever the equation names is added to them. Every structure has that same count, which stay whole on the slab but are arranged anew, and its energy is taken against the layer alone, as its own search arranged it, which needn't be the lowest way. What is added can squeeze the spectators into the rest of a small cell, which can cost more than on a wide face at this coverage. Only a metal atom that is added, bare or in a complex, may bond to spectators, and not if one of its ligands is their like. Any other bond to one counts as another species, and so as another step. Whether such a layer would form, or last at a process's temperature, isn't tested here.", "the_layer_alone_in_rev-vdW-DF2": {"copies_by_their_bonds": {"C to 1 Ru (×3)": 2, "C to 1 Ru; C to 2 Ru (×2)": 1}}, "known_errors": ["Against 9 binding energies of H, O and small molecules on Ru, Rh and Ir, derived from measurements, the mean absolute error was 0.33 eV (29% of the mean size) in rev-vdW-DF2, 0.49 (43%) in r²SCAN+rVV10, 0.33 (29%) in optB88-vdW and 0.29 (25%) in RPBE. In rev-vdW-DF2, all of them were too strong. RPBE's error is mostly that of NH₃ and two alkanes, which it binds too weakly or not at all. In rev-vdW-DF2, 7 differences between them of over 0.2 eV (0.61 on average) were 25% off, and 100% had the right sign. So rev-vdW-DF2 missed our pass mark (0.2 eV and 25%, with differences under 50% off and 85% right in sign). Trends between faces are barely tested. No measured case had a halogen, a precursor or a large ligand, or was on Mo or a compound.", "That check is of clean faces. Among spectators only two values were checked, water's binding among O on Ru and CO's barrier to burning among O on Rh (with 0.44 of a layer, against the measured 0.5), and the mean absolute error was 0.18 eV (20% of the mean size) in rev-vdW-DF2, 0.33 (37%) in r²SCAN+rVV10, 0.18 (21%) in optB88-vdW and 0.27 (30%) in RPBE. These are too few for a pass.", "A lower arrangement may exist. A fragment that is no step's reactant has seldom had such a start.", "Of 161 random states and tops on covered faces, a search twice as long from another seed found one lower by over 0.1 eV for 29 (18%), by 1.12 eV at most, and only a higher one for 25. It found one for 1 of the 2 that had none.", "In 14 random cases with no spin in the narrower cells, VASP's r²SCAN+rVV10 gave the saddles' heights over their two ends within 0.008 eV of this program's on average (1.0% of their mean size), and 0.04 eV at worst."], "search": "The learned potential PET-MAD relaxed 72 starts, and then 32 changes to the lowest. Some were set aside, as it broke up (1 start); it bonded to a spectator (1 start). Another learned potential relaxed the lowest again. DFT relaxed 5 of the proposed structures.", "reaction": "CH4(g) + H2O(g) → CHOH* + 2 H2(g)", "its_energy_eV": {"covered": {"rev-vdW-DF2": 1.44, "r²SCAN+rVV10": 1.49, "optB88-vdW": 1.48, "RPBE": 2.5, "range": "1.06 eV, 61% of their mean size (0.05 eV without RPBE)", "signs": "agree"}, "clean": {"rev-vdW-DF2": 1.15, "r²SCAN+rVV10": 1.19, "optB88-vdW": 1.17, "RPBE": 1.98}}, "rise_from_the_clean_face_eV": {"rev-vdW-DF2": 0.3, "r²SCAN+rVV10": 0.29, "optB88-vdW": 0.32, "RPBE": 0.52, "range": "0.23 eV, 64% of their mean size (0.03 eV without RPBE)", "signs": "agree"}, "in_rev-vdW-DF2": {"bonded": "C to 2 Ru; O to 1 Ru", "bonded_on_the_clean_face": "C to 2 Ru; O to 1 Ru", "bonds_to_the_slab_Å": {"C1–Ru(s)": [2.06, 2.08], "O3–Ru(s)": [2.25]}, "own_bonds_Å": {"C1–H2": 1.11, "C1–O3": 1.49, "O3–H4": 0.98}, "bader_charge_e": -0.49, "bader_charges_e": {"C1": -0.03, "H2": 0.01, "O3": -1.01, "H4": 0.54}, "work_function_eV": {"the_layer_alone": 3.92, "with_it": 3.83}, "wavenumbers_cm-1": "172 190 310 382 517 532 648 732 1089 1208 2879 3495", "to_the_nearest_spectators_Å": ["H2–H(l) 2.24", "C1–H(l) 2.75", "H4–H(l) 2.85"], "structure_Å": "C1 0.00 0.00 1.57; H2 -0.01 -0.66 2.45; O3 -0.07 1.40 2.08; H4 0.82 1.63 2.42; Ru(s) -1.36 -0.26 0.01; Ru(s) 1.29 -0.25 -0.02; Ru(s) -0.06 2.10 -0.06; H(l) 0.34 -2.83 2.00; H(l) -2.60 0.04 2.46; H(l) 2.04 4.20 2.67"}, "doubts": ["Some of these results are doubtful; see the notes after them."], "notes_on_the_results": {"doubts": ["In rev-vdW-DF2 4 of 5 starts of CHOH* didn't stay as they were. The lowest of those became COH* + H*, 1.01 eV below the given state, which may be short-lived.", "In rev-vdW-DF2 1 of 4 starts of CHOH* on the clean face didn't stay as they were. The lowest of those became COH* + H*, 0.90 eV below the given state, which may be short-lived."]}, "run_times": ["a search for a fragment's layers with the learned potential PET-MAD (136 atoms): 3,846 s on 16 vCPUs (AMD EPYC).", "anneals by molecular dynamics, and relaxations with a learned potential, and not DFT (88 atoms): 125 s on one shared H100.", "relaxations with a learned potential, and not DFT, 2 runs (88 to 92 atoms): 2 s each on one shared H100.", "rev-vdW-DF2 relaxation of a slab in our DFT code, 9 runs (88 to 92 atoms): 64 to 321 s each on 16 vCPUs (AMD EPYC, Intel Xeon).", "rev-vdW-DF2 single point on a slab in our DFT code, with a search for lower electronic states, 4 runs (88 to 92 atoms): 33 to 490 s each on 16 vCPUs (AMD EPYC).", "a search for a fragment's poses with the learned potential PET-MAD (68 atoms): 105 s on 16 vCPUs (AMD EPYC).", "a search for a fragment's poses among spectators with the learned potential PET-MAD (92 atoms): 282 s on 16 vCPUs (Intel Xeon).", "r²SCAN+rVV10 single point on a slab in our DFT code, with a search for lower electronic states, 2 runs (88 to 92 atoms): 179 to 451 s each on 16 vCPUs (Intel Xeon).", "optB88-vdW single point on a slab in our DFT code, with a search for lower electronic states, 2 runs (88 to 92 atoms): 68 to 106 s each on 16 vCPUs (AMD EPYC, Intel Xeon).", "RPBE single point on a slab in our DFT code, with a search for lower electronic states, 2 runs (88 to 92 atoms): 41 to 78 s each on 16 vCPUs (AMD EPYC, Intel Xeon).", "rev-vdW-DF2 force constants of an adsorbate by finite differences in our DFT code (92 atoms): 1,189 s on 16 vCPUs (Intel Xeon)."]}